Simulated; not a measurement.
{"formula": "MgNi3C", "space_group": "Pm-3m", "property": "relaxed structure and ground state", "method": {"name": "optB86b-vdW", "program": "VASP 6.6.1", "in_general": "The crystal is relaxed with density functional theory in VASP, a plane-wave PAW code, using optB86b-vdW, a nonlocal van der Waals functional, with spin. DFT starts from a learned potential's guess (PET-MAD or PET-OMat) where that lies near the starting structure, and from the starting structure too where the guess goes far. A few collinear magnetic orders are tried wherever a moment survives, and the relaxation keeps the starting symmetry unless such an order lowers it. All this is at 0 K, for perfectly ordered crystals, without zero-point energy, spin–orbit coupling or a Hubbard U. VASP gives the energies, forces and stresses, and our own optimiser moves the atoms and the cell, with the stress corrected for the finite cutoff."}, "structure": {"cell": {"a": 3.798}, "sites": [["Mg", "1a", 0, 0, 0], ["Ni", "3c", 0, 0.5, 0.5], ["C", "1b", 0.5, 0.5, 0.5]], "relaxed_in": "optB86b-vdW", "starting_structure": "a calculated one from the Materials Project", "before_relaxation": {"space_group": "Pm-3m", "cell": {"a": 3.784}, "sites": [["Mg", "1a", 0, 0, 0], ["Ni", "3c", 0, 0.5, 0.5], ["C", "1b", 0.5, 0.5, 0.5]]}}, "values": {"volume_Å3_per_atom": 10.96, "density_g_per_cm3": 6.44, "formation_energy_eV_per_atom": -0.15, "band_gap_eV": 0.0, "magnetic_order": "none"}, "notes_on_the_results": {"notes": ["Relaxed MgNi₃C: space group Pm-3m, 5 atoms in the primitive cell, 10.96 Å³ per atom, 6.44 g/cm³", "Neighbours: Mg has 12 Ni at 2.69 Å [cuboctahedron]. Ni has 2 C at 1.90 Å (180° apart), 4 Mg at 2.69 Å and 8 Ni at 2.69 Å. C has 6 Ni at 1.90 Å [CNi₆ octahedron]. The shortest Mg–Mg distance is 3.80 Å.", "Formation energy: −0.150 eV per atom, from hcp Mg (space group P6_3/mmc), ferromagnetic fcc Ni (space group Fm-3m) and graphite (space group P6_3/mmc).", "Magnetism: no moments. Weak ones appear on a coarse mesh of k-points, but not on the finest.", "Band gap (optB86b-vdW): none, so it is a metal. The density of states at the Fermi level, averaged over about 0.1 eV, is 1.05 per eV per atom."]}, "run_times": {"this_calculation": ["VASP, optB86b-vdW single point, 14 runs: from 20 s (5 atoms, 500 k-points, light settings) to 2.1 min (10 atoms, 250 k-points, spin-polarised, light settings) on 16 vCPUs, summing to 12 min.", "The learned potential PET-OMat, finite-difference Hessian to precondition DFT's relaxation, 2 runs (5 atoms): 9 to 11 s each on 4 vCPUs (AMD EPYC).", "VASP, optB86b-vdW relaxation, 2 runs (5 atoms, 500 k-points, spin-polarised, 3 steps): 1.9 to 2.2 min each on 16 vCPUs.", "VASP, optB86b-vdW single point with band energies (5 atoms, 864 k-points, bands at 85 k-points): 56 s on 16 vCPUs (Intel Xeon).", "Together these used 4.7 vCPU-hours."]}}